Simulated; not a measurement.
{"formula": "NaGdS2", "space_group": "R-3m", "property": "magnetic ground state among collinear orders", "method": {"name": "r²SCAN", "program": "dft", "known_error": "On compounds whose moments are Gd's in our tests, it told rightly whether a magnet has a net moment or is an antiferromagnet in 74 of 88, and gave a net moment to 14 of the 68 antiferromagnets. Its competing phases and elements may have used one too. Put on one zero, their energies agreed within 0.13 meV per atom in nine of ten, but about one magnetic run in fifty ended in another state."}, "notes": ["The moments are spins alone, and a site's is that within a sphere whose radius is about 0.4 of its atom's shortest bond.", "The gap in r²SCAN is typically 20 to 30% too narrow, by our tests.", "The nearest spins form triangles, whose three spins can't all be opposed. So a non-collinear order, which this search leaves out, may be lower."], "caution": "Some of these results are doubtful; see the notes after them.", "structure": {"cell": {"a": 4.023, "c": 19.85}, "sites": [["Na", "3a", 0, 0, 0], ["Gd", "3b", 0, 0, 0.5], ["S", "6c", 0, 0, 0.2434]], "relaxed_in": "r²SCAN", "starting_structure": "a measured one from the Crystallography Open Database"}, "values": {"magnetic_order": "antiferromagnetic", "kind_of_order_is_decided_in_this_method": true, "net_moment_μB_per_formula_unit": 0.0, "site_moments_μB": {"Gd": [6.97, -6.97]}, "list_of_orders": [{"order": "the ground state's order (spins opposed in 2/3 of the Gd–Gd pairs at 4.02 Å, 2/3 at 6.97 Å and 2/3 at 7.01 Å)", "energy_meV_per_magnetic_atom": -1.9}, {"order": "spins opposed in 2/3 of the Gd–Gd pairs at 4.02 Å, 1/3 at 6.97 Å and 2/3 at 7.01 Å", "energy_meV_per_magnetic_atom": -1.9}, {"order": "spins opposed in 2/3 of the Gd–Gd pairs at 4.02 Å, 1/3 at 6.97 Å and 1/3 at 7.01 Å", "energy_meV_per_magnetic_atom": -1.9}, {"order": "spins opposed in 2/3 of the Gd–Gd pairs at 4.02 Å, 2/3 at 6.97 Å and 1/3 at 7.01 Å", "energy_meV_per_magnetic_atom": -1.8}, {"order": "parallel spins", "energy_meV_per_magnetic_atom": 0}]}, "measured": ["Measurements find no magnetic order, down to 60 mK, by ac susceptibility, on a single crystal (with signs of short-range order below 180 mK; Grumbach et al., arXiv:2512.10714, 2025).", "Measured: saturation moment per atom 1.8 μB (powder, 0.5 K, SQUID magnetometry)."], "ground_state": {"method": "r²SCAN", "program": "dft", "energy_above_hull_meV_per_atom": 0}, "notes_on_the_results": {"notes": ["By their coarse meshes of k-points, the list's energies can be several meV off.", "Learned potentials relaxed some other structures of this formula and put them higher, and DFT didn't calculate them, so one may still be lower.", "Spins are opposed in 2/3 of the Gd–Gd pairs at 4.02 Å. The spins form alternating (012) layers, 3.3 Å apart.", "This is the lowest state found from six collinear starts. The list's distances and energies, per Gd, are from rougher runs with fewer k-points, on the structure relaxed from parallel spins. With the full k-points, and relaxed only where that promised a gain, this state lies 1.8 meV per Gd below parallel spins. Relaxing this order promised next to no gain, so its structure is the one to which the parallel start relaxed. The list leaves out further states, from −0.1 up."]}}